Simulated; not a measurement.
{"formula": "SrGe4O9", "space_group": "P321", "property": "band gap under pressure", "method": {"name": "r²SCAN, from cells of slightly less and more volume with the shape and atoms relaxed, at 0 K", "program": "dft", "known_error": "In our tests of r²SCAN on nine mostly stiff crystals without moments, the gap's dE/d ln V was on average 1.0 eV from the measured one and its dE/dP 7 meV per GPa, though a soft crystal's error per GPa can be many times that."}, "notes": ["The remaining notes are on the crystal's structure and ground state.", "The gap in r²SCAN is typically 20 to 30% too narrow, by our tests."], "structure": {"cell": {"a": 11.377, "c": 4.77}, "sites": [["Sr", "3e", 0.3273, 0, 0], ["Ge", "1a", 0, 0, 0], ["Ge", "2d", "1/3", "2/3", 0.1075], ["Ge", "3f", 0.8204, 0, 0.5], ["Ge", "6g", 0.1499, 0.6591, 0.6007], ["O", "3f", 0.5112, 0, 0.5], ["O", "6g", 0.0608, 0.1545, 0.237], ["O", "6g", 0.1102, 0.7851, 0.7056], ["O", "6g", 0.1799, 0.5776, 0.8785], ["O", "6g", 0.2498, 0.5105, 0.3285]], "relaxed_in": "r²SCAN", "starting_structure": "a measured one from the Crystallography Open Database"}, "values": {"gap_slope_with_pressure_meV_per_GPa": 60.5, "gap_slope_with_log_volume_eV": -5.97, "least_direct_gap_slope_with_log_volume_eV": -6.14, "hydrostatic_bulk_modulus_GPa": 98.8}, "ground_state": {"method": "r²SCAN", "program": "dft", "energy_above_hull_meV_per_atom": 0, "band_gap_eV": 4.05, "magnetic_order": "none"}, "notes_on_the_results": {"notes": ["With 2% less and more volume (steps of 0.02 in ln V), and the shape and atoms relaxed, the pressure changes by +2.06 and −1.89 GPa, which is a bulk modulus of 98.8 GPa. Each 1% of volume changes a by 0.39% and c by 0.23%.", "The r²SCAN gap changes by +116 meV when squeezed and by −122 meV when stretched, so dE/d ln V is −5.97 eV and dE/dP is 60.5 meV per GPa.", "The least direct gap changes by +120 meV when squeezed and by −126 meV when stretched, so its dE/d ln V is −6.14 eV and its dE/dP is 62.2 meV per GPa."]}, "run_times": {"this_property": ["r²SCAN relaxation in a fixed cell, 5 runs (42 atoms, 96 k-points): from 51 s (2 steps) to 3.6 min (7 steps) on 16 vCPUs, summing to 11 min.", "r²SCAN single point with band energies, 3 runs (42 atoms, 20 k-points, bands at 30 k-points): 30 to 46 s each on 16 vCPUs (AMD EPYC), summing to 1.8 min.", "Together these used 3.4 vCPU-hours."]}}